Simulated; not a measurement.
{"formula": "SrScGa4", "space_group": "P6/mmm", "property": "Bader charges", "method": {"name": "r²SCAN, with Bader's analysis of the density", "program": "our DFT code", "known_error": "In our tests on over 100 crystals, our DFT code's and VASP's mean charges of an element differed by 0.01 e in the median, and by about 0.3 e at most, in perchlorates, where our DFT code's match a calculation with all the electrons."}, "notes": ["A Bader charge is not an oxidation state: in a salt it's usually smaller, and in an alloy it also counts how the atoms share the space.", "Our own script averages the atoms' charges, and gives any maximum of the density on a bond between two like atoms of a non-metal or metalloid to those atoms.", "Electrons between the atoms, as in an electride, count as an atom's unless the density has a maximum there."], "values": {"mean_charges_e": {"Sr": 1.36, "Sc": 1.54, "Ga": -0.72}, "mean_basin_volumes_Å3": {"Sr": 20.9, "Sc": 12.7, "Ga": 24.4}}, "structure": {"cell": {"a": 4.192, "c": 8.619}, "sites": [["Sr", "1a", 0, 0, 0], ["Sc", "1b", 0, 0, 0.5], ["Ga", "4h", "1/3", "2/3", 0.2865]], "relaxed_in": "r²SCAN", "starting_structure": "a calculated one from the Alexandria database"}, "ground_state": {"method": "r²SCAN", "program": "our DFT code", "energy_above_hull_meV_per_atom": 27, "magnetic_order": "none"}, "run_times": {"this_property": ["Our DFT code, r²SCAN single point with Bader charges (6 atoms, 864 k-points): 40 s on 4 vCPUs (Intel Xeon)."]}}